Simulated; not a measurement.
{"formula": "CuCoF5", "space_group": "Immm", "property": "electric field gradients and quadrupole couplings", "method": {"name": "r²SCAN+U (U = 3 eV on Cu and 2.3 eV on Co)", "program": "dft", "known_error": "In our tests on 74 crystals, none a known magnet or with a U, 83 quadrupole couplings lay typically 10% from the measured ones, but small ones can be far off, and in four salts with nearly degenerate d orbitals Fe's Mössbauer splittings were mostly 1.6 to 3 times too large."}, "notes": ["The gradients are for atoms at rest. Vzz is the tensor's principal value of largest size. A coupling is the size of eQVzz/h, for the isotope's tabulated quadrupole moment Q (Stone, IAEA, INDC(NDS)-0833, 2021). A site's number counts its element's sites in the structure's order.", "The gradients are those of the magnetic state, whose order, uneven filling of the orbitals or slight distortion can give a site a gradient or an asymmetry that the structure's symmetry forbids. Where it makes a site's atoms differ, the largest is given. An NQR line leaves out the hyperfine field of that order, which would split it.", "The remaining notes are on the crystal's structure and ground state.", "In our tests on five chlorides and bromides, the gap in r²SCAN with a U was up to 1.5 eV too narrow. We have tested no fluoride, whose gap may be several eV too narrow.", "r²SCAN+U can choose the wrong magnetic order, or give one to a crystal that really has none.", "Where Cu is beyond divalent, the gap and the moments can be false: r²SCAN with a U gave both to LaCuO₃, whose films are paramagnetic metals (Wang et al., arXiv:2504.07369, 2025)."], "caution": "The crystal's structure or ground state is in some doubt; see the notes after the results.", "values": {"sites": {"Cu": {"Vzz_1e21_V_per_m2": -19.4, "asymmetry": 0.52, "Vzz_axis": "along c", "isotope": "63Cu", "quadrupole_coupling_size_MHz": 103, "highest_NQR_line_MHz": 53.9}, "Co": {"Vzz_1e21_V_per_m2": -1.96, "asymmetry": 0.67, "isotope": "59Co", "quadrupole_coupling_size_MHz": 19.9, "highest_NQR_line_MHz": 4.06}, "F1": {"Vzz_1e21_V_per_m2": 16.2, "asymmetry": 0.07}, "F2": {"Vzz_1e21_V_per_m2": -10.1, "asymmetry": 0.18}, "F3": {"Vzz_1e21_V_per_m2": 9.27, "asymmetry": 0.12}}}, "structure": {"cell": {"a": 3.575, "b": 6.312, "c": 8.055}, "sites": [["Cu", "2a", 0, 0, 0], ["Co", "2c", 0.5, 0.5, 0], ["F", "2b", 0, 0.5, 0.5], ["F", "4g", 0, 0.3113, 0], ["F", "4i", 0, 0, 0.2815]], "relaxed_in": "r²SCAN+U (U = 3 eV on Cu and 2.3 eV on Co)", "starting_structure": "a calculated one from the Alexandria database"}, "ground_state": {"method": "r²SCAN+U", "program": "dft", "energy_above_hull_meV_per_atom": 96, "magnetic_order": "antiferromagnetic"}, "notes_on_the_results": {"notes": ["By Löwdin's projections, Cu's d orbitals hold 9.13 electrons, and dxy + dx²−y² − (dxz + dyz)/2 − dz² is −0.72, with z along the axis of Vzz. These counts move charge from anions to cations, so they compare only between sites with like neighbours, and to about 0.03 electron. A positive imbalance makes Vzz more positive, but uneven p orbitals, which aren't counted, often outweigh it.", "The remaining notes are on the crystal's structure and ground state.", "Another structure of this formula, one built by analogy with a form of AgCoF₅, in space group C2/c, lies 72 meV per atom below the crystal.", "The electrons with a U may settle in several states, and this is the lowest that a search found in this cell."]}, "run_times": {"this_property": ["r²SCAN+U single point with electric field gradients (14 atoms, 243 k-points, spin-polarised): 15 s on 16 vCPUs (AMD EPYC).", "r²SCAN+U single point (14 atoms, 243 k-points, spin-polarised): 23 s on 16 vCPUs (AMD EPYC).", "Together these used 10 vCPU-minutes."]}}